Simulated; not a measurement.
{"formula": "KFe3(HPO4)2(H2PO4)F2", "space_group": "C2/c", "property": "orbital make-up of the electronic states", "method": {"name": "r²SCAN+U (U = 2.5 eV on Fe), with Löwdin's projections of the states", "program": "our DFT code", "known_error": "In our tests on eleven compounds of Cr to Ni, VASP's U, which acts on other orbitals than our DFT code's, gave the d states 1 to 9 points more of the valence edge, in one made the lowest empty state another band's, and moved the d states' centre up by up to 0.4 eV and the anion's p down by up to 0.6 in the five where those were compared, while another choice of orbitals often changes a share by 10 to 60% of itself."}, "notes": ["Our DFT code projects the states on free atoms' orbitals, made orthogonal by Löwdin's method, and our own script averages over energy, so counts and shares are approximate.", "A shell's centre is the mean energy of the middle 80% of its filled states, over all its element's atoms, and its marks are the means around their 10% and 90% points. Its count includes its share of the bonds, so a formally empty shell has one too.", "Energies are from the valence-band top, and states are counted down to −12 eV, or −17 for K 3p. A shell may have gaps between its marks, so its centre is a mean and needn't be a level. Weight in a distant band can pull a mark far out, and the centre too.", "The U lowers the filled states of the shell that it acts on and raises the empty ones, so these figures depend on its size.", "The shares of the highest filled and the lowest empty state are means over any states that are degenerate with them. Those within 0.3 eV can differ, since a flatter band nearby can outweigh that state.", "The rest of the states lies in shells that aren't named, such as most elements' outer s, or in no orbital, as between the atoms. Most metals' empty p shells aren't projected on, so their neighbours' counts and shares take in part of that weight.", "The remaining notes are on the crystal's structure and ground state.", "In our tests on oxides, the gap in r²SCAN with a U missed measured ones by 0.5 eV on average, and was about as often too wide as too narrow.", "r²SCAN+U can choose the wrong magnetic order, or give one to a crystal that really has none."], "caution": "Some of these results are doubtful; see the notes after them.", "structure": {"cell": {"a": 20.056, "b": 7.626, "c": 7.55, "beta": 103.58}, "sites": [["K", "4e", 0, 0.1375, 0.25], ["Fe", "4c", 0.25, 0.25, 0], ["Fe", "8f", 0.1577, 0.4748, 0.3071], ["H", "8f", 0.0784, 0.268, 0.97], ["H", "8f", 0.1365, 0.0782, 0.2284], ["P", "4e", 0, 0.6296, 0.25], ["P", "8f", 0.1757, 0.1326, 0.5808], ["O", "8f", 0.0306, 0.2381, 0.9104], ["O", "8f", 0.0577, 0.4771, 0.7091], ["O", "8f", 0.1199, 0.0031, 0.6238], ["O", "8f", 0.141, 0.2182, 0.4004], ["O", "8f", 0.1952, 0.2647, 0.7363], ["O", "8f", 0.2385, 0.025, 0.5639], ["F", "8f", 0.1576, 0.3607, 0.0513]], "relaxed_in": "r²SCAN+U (U = 2.5 eV on Fe)", "starting_structure": "a measured one from the Crystallography Open Database"}, "values": {"filled_shells": {"K 3p": {"electrons_per_atom": 6.0, "centre_eV": -13.15, "lower_mark_eV": -13.2, "upper_mark_eV": -13.1}, "Fe 3d": {"electrons_per_atom": 6.2, "centre_eV": -3.35, "lower_mark_eV": -6.4, "upper_mark_eV": -0.4}, "H 1s": {"electrons_per_atom": 0.4, "centre_eV": -9.51, "lower_mark_eV": -11.3, "upper_mark_eV": -6.0}, "P 3p": {"electrons_per_atom": 1.1, "centre_eV": -7.22, "lower_mark_eV": -9.6, "upper_mark_eV": -4.3}, "O 2p": {"electrons_per_atom": 5.1, "centre_eV": -5.02, "lower_mark_eV": -9.0, "upper_mark_eV": -2.5}, "F 2p": {"electrons_per_atom": 5.7, "centre_eV": -5.32, "lower_mark_eV": -6.7, "upper_mark_eV": -3.3}}, "shares_within_0.3_eV_of_the_valence_band_top_percent": {"Fe 3d": 93, "O 2p": 3, "F 2p": 3, "the rest": 1}, "shares_within_0.3_eV_of_the_conduction_band_bottom_percent": {"Fe 3d": 93, "O 2p": 2, "the rest": 4}, "shares_of_the_highest_filled_state_percent": {"Fe 3d": 93, "O 2p": 3, "F 2p": 3, "the rest": 1}, "shares_of_the_lowest_empty_state_percent": {"Fe 3d": 88, "O 2p": 2, "the rest": 9}}, "ground_state": {"method": "r²SCAN+U", "program": "our DFT code", "energy_above_hull_meV_per_atom": 0, "magnetic_order": "antiferromagnetic"}, "notes_on_the_results": {"notes": ["What a shell has below the lowest energy that is counted, as in the 2s bands of N, O and F, is left out, so its count can be short. That limit may run through a band here, so the marks and centres of H 1s may depend on it.", "The highest energy at which K 3p holds most of the states is −13.08 eV, and the next band begins 1.60 eV above that.", "The remaining notes are on the crystal's structure and ground state.", "The electrons with a U may settle in several states, and this is the lowest that a search found in this cell."]}, "run_times": {"this_property": ["Our DFT code, r²SCAN+U single point with density of states (50 atoms, 4×4×4 k-mesh, 8×8×8 k-mesh for the density of states, spin-polarised): 12 min on 16 vCPUs (AMD EPYC)."]}}